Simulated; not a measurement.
{"film": "amorphous InGaZnO₄ of low density (5.53 g/cm³)", "defect": "one added H", "method": "Plane-wave PAW DFT in VASP 6.6.1, with the potentials In_d, Ga_d_GW, Zn, O and H, at 450 eV, in a periodic amorphous cell of about 72 metal atoms, made self-consistent at the one k-point (¼, ¼, ¼). Each run begins with a rough one in PBEsol, which in a charged cell gives a BRMIX warning, as it starts from neutral atoms. Every run is a single point at a structure that r²SCAN relaxed in our DFT code, in a cell that a learned potential had quenched. A defect's structure is a minimum from a search about one site. It needn't be the lowest there, nor its charge the stable one. The cell has one defect for about 100 O, and a uniform background cancels any charge. Its O are matched to the perfect film's by the least movement, which also names any vacant site, and a distance from the defect is from the nearest of that site and its H. r²SCAN and LAK are meta-GGAs, and HSE06 is a screened hybrid. A shift is a core electron's binding energy, as XPS sees it, less its element's mean in the perfect cell. An initial-state shift has no hole, and is that of the depth of r²SCAN's 1s level, for the metals too. A shift with the hole comes from the cost in total energy of taking an electron from one atom's O 1s, In 3d, Ga 2p or Zn 2p shell and out of the cell, while the valence electrons relax, without spin, and the atoms and the other core electrons are held. That cost less the 1s level's depth is set against its mean over eight O, or two atoms of that metal, drawn at random from the perfect cell, and the difference is added to the initial-state shift. A defect's cell is aligned with the perfect one on the levels of the half of the atoms that lie furthest from the defect. The atoms described are any hydroxyl's O, the nearest metal to any H on metal and, where electrons are trapped, the nearby metal or pair of metals whose spheres gain most s electrons in r²SCAN. Beside an H, those must also match the metals that hold the electrons in our DFT code. If that leaves no O or no metal, the most changed one is added, which is that within 4 Å whose 1s level the defect moves most, up or down. In, Ga and Zn count as bonded to O within 2.65, 2.35 and 2.5 Å, and to H within 2.45, 2.2 and 2.25, and H to O within 1.3.", "film's_making": "The film is modelled by 8 cubic, periodic and stoichiometric cells of 168 atoms, with no surface and no hydrogen of their own. A learned potential cooled each from a melt, at 10 K/ps from 1,900 to 700 K, in a swollen box that it then released, which left it less dense, with wider voids. r²SCAN relaxed the cells to zero pressure, though a cube keeps a shear stress of about 1 GPa, and aged them: it put a vacancy (neutral, and +2) or a proton at each O, or a hydride beside each metal atom, relaxed, undid that and relaxed again, and kept any form that was over 0.04 eV lower with no O–O or metal–metal bond. A wider search can still find lower ones. A sputtered or ALD film isn't made so, and its structure may differ.", "known_errors": "An initial-state shift can have the wrong sign beside a defect: in our first 450 or so defects, r²SCAN's hole added 0.4 to 1.0 eV at a hydroxyl, and took 0.3 to 1.0 eV from a metal with trapped electrons, 0.2 ± 0.1 from a hydride's metal and 0.1 ± 0.2 from an O beside a vacancy. Beside a charged defect that was alone, with no free carriers, the shifts would be roughly 0.2 eV higher for each positive charge and lower for each negative one, which can be 100% of them, and that isn't added. The few drawn atoms leave the zero of the shifts with a hole unsure by about 0.04 eV, or 8% of a shift of 0.5 eV. In five defects' cells, a cutoff of 600 eV or four k-points moved r²SCAN's shifts by at most 0.01 eV, or 2% of their mean size. Between gases, such shifts were within about 5% of those of PySCF with all electrons, though each metal had only two or three gases. No larger cell was tried, and no second code has repeated a film.", "lab_check": "Against hydroxyls' measured O 1s shifts in eight crystalline hydroxides and oxyhydroxides, r²SCAN's were 14% (0.16 eV) off on average, mostly too small, which passes our bar of 25%. LAK's and HSE06's were 12% off. In amorphous InGaZnO₄, ZnGa₂O₄ and ZnAl₂O₄, seven separations of O 1s from a metal's line, less the same in that metal's own oxide, were 92% (0.23 eV) off in r²SCAN, which misses that bar, though the sources themselves scatter by 0.1 to 0.3 eV. The shifts of metal–metal bonds in GaSe and InSe had the right sign and were 33% too small, but are too few for a test. No shift at a vacancy or a hydride was checked.", "series": "XPS shifts: added H atoms in amorphous InGaZnO₄ of low density (5.53 g/cm³)", "cell": {"name": "cell 8, site 142", "atoms_with_no_defect": "In24 Ga24 Zn24 O96", "side_Å": 13.19, "film's_density_g/cm³": 5.53}, "charge": "−1", "hydrogen_is": "H on metal", "atoms_within_4_Å_of_the_defect_or_described_below,_by_their_numbers_in_this_cell,_xyz_in_Å": "H 168: 0.00 0.00 0.00; Ga 46: -1.72 0.24 0.07; Zn 58: 1.33 1.13 0.56; Zn 51: 1.10 -1.67 0.77; O 166: -1.56 1.59 -1.31; O 97: 2.01 -0.20 1.69; O 112: -2.16 -1.43 -0.62; O 124: -1.91 0.18 1.99; O 159: 0.16 2.59 1.04; O 142: -0.64 -2.39 1.45; O 74: 1.59 -2.48 -0.94; Zn 55: -1.04 0.85 -3.02; O 140: 2.60 1.99 -0.62; Ga 34: -1.57 -1.62 2.87; In 10: -0.73 3.68 -0.47; In 14: -1.27 2.55 2.56; O 108: -3.75 0.79 0.15; Zn 64: -2.60 -1.48 -2.41; Ga 41: 2.59 -1.73 -2.25; Ga 29: -2.44 -2.97 0.39; O 80: 1.52 -0.89 -3.51", "about_this_form": ["This form came from a search for H on metal, which usually isn't the lowest at this charge: in r²SCAN a hydroxyl beside a metal–metal bond is often lower.", "The film doesn't go back once this defect is undone, so its changes include a lasting rearrangement."], "atoms": [{"line": "O 1s of atom 108", "is": "the most changed O within 4 Å", "neighbours_(and_how_many_O_each_metal_has)": "Ga at 2.10 Å (4 O), In at 2.13 Å (5 O), In at 2.13 Å (6 O), In at 2.19 Å (6 O)", "from_the_defect_Å": 3.84, "in_the_perfect_film": "Ga at 1.96 Å (4 O), In at 2.21 Å (5 O), In at 2.21 Å (5 O), In at 2.23 Å (6 O)", "moved_from_there_Å": 0.2, "initial-state_shift_in_r²SCAN_eV": 0.03, "of_which_the_change_from_the_perfect_film_eV": -0.59, "shift_with_the_hole_eV": {"r²SCAN": -0.19, "LAK": -0.19, "HSE06": -0.18}}, {"line": "Ga 2p of atom 46", "is": "the nearest metal to an H on metal", "neighbours": "O at 1.86, 1.93, 1.94 and 2.10 Å; H at 1.74 Å; nearest metal Zn at 3.14 Å", "from_the_defect_Å": 1.74, "in_the_perfect_film": "O at 1.83, 1.83, 1.88 and 1.96 Å; nearest metal Zn at 3.10 Å", "moved_from_there_Å": 0.26, "initial-state_shift_in_r²SCAN_eV": 0.1, "of_which_the_change_from_the_perfect_film_eV": -0.21, "shift_with_the_hole_eV": {"r²SCAN": -0.19, "LAK": -0.15, "HSE06": -0.23}}], "other_atoms_within_4_Å": {"columns": "the atom (and its neighbours), its distance from the defect in Å, its initial-state shift in r²SCAN, and the change in that from the perfect film, in eV", "rows": ["Zn 58 (3 O and 1 H, was 4 O) 1.83 -0.25 0.32", "Zn 51 (4 O and 1 H, was 4 O) 2.14 -0.61 0.01", "O 166 (In2GaZn, was GaZn2) 2.58 0.09 0.00", "O 97 (InZn2) 2.63 -1.14 -0.02", "O 112 (Ga2Zn) 2.66 0.00 -0.26", "O 124 (In2Ga2, was InGa2) 2.77 0.19 -0.37", "O 159 (In2Zn) 2.79 -0.40 -0.27", "O 142 (Ga2Zn2) 2.87 -0.21 -0.06", "O 74 (GaZn2) 3.09 -0.64 -0.08", "Zn 55 (3 O, was 4 O) 3.30 0.74 0.76", "O 140 (InZn2) 3.33 -0.40 -0.01", "Ga 34 (5 O) 3.65 0.34 -0.18", "In 10 (6 O, was 5 O) 3.78 0.30 -0.10", "In 14 (6 O, was 5 O) 3.83 -0.24 -0.27", "Zn 64 (4 O) 3.84 0.06 -0.12", "Ga 41 (4 O) 3.84 -0.38 -0.07", "Ga 29 (5 O) 3.86 -0.09 -0.07", "O 80 (InGa2, was InGa2Zn) 3.93 -0.05 -0.39"]}, "initial-state_shifts_in_r²SCAN_of_the_cell's_96_O": {"mean_change_from_the_perfect_film_of_the_10_within_4_Å_eV": -0.2, "greatest_eV": {"here": 1.04, "at_the_same_sites_in_the_perfect_film": 1.15}, "number_over_+0.8_eV": {"here": 1, "at_the_same_sites_in_the_perfect_film": 2}}, "rough_addition_to_the_shifts_beside_the_defect_if_it_were_alone,_with_no_background_or_free_carriers,_as_a_point_charge_in_the_film's_calculated_static_permittivity_eV": -0.23, "mean_seconds_for_one_hole_on_16_vCPUs,_with_the_last_two_starting_from_r²SCAN's_orbitals": {"the start in PBEsol": 280, "r²SCAN": 447, "LAK": 466, "HSE06": 2394}, "run_times": ["r²SCAN ground state, with core levels and field gradients, in VASP, 2 runs (168 to 169 atoms): 586 to 925 s each on 16 vCPUs (AMD EPYC).", "single points with a core hole in r²SCAN, then LAK, then HSE06, in VASP, 2 runs (169 atoms): 3,446 to 3,730 s each on 16 vCPUs (Intel Xeon).", "LAK ground state, with core levels and field gradients, in VASP (169 atoms): 1,037 s on 16 vCPUs (AMD EPYC).", "HSE06 ground state, with core levels and field gradients, in VASP (169 atoms): 4,177 s on 16 vCPUs (Intel Xeon)."]}